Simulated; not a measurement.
{"formula": "K2Zn2Si8O19", "space_group": "C2", "property": "spontaneous polarisation and its reversal", "method": {"name": "r²SCAN, by the Berry phase along a path from a relaxed non-polar structure, at 0 K", "program": "The DFT code, with our own scripts for that structure, the path, the branch and the barrier", "known_error": "No measurement tests this route's polarisation, but those of 22 ferroelectric phases were typically 28% from the measured ones in our tests."}, "notes": ["The polarisation by this route is the change from the reference, a non-polar structure halfway to the reversed crystal, on the one branch that the Berry phase follows over 11 points of a path from there to the crystal, which are interpolated and not relaxed. It is the charge that this route carries, and one that moves other atoms, or turns whole molecules, can give another size or the opposite sign.", "The reference was relaxed with its symmetry held, and is given with its own axes, origin and order of sites.", "The shifts of the crystal's sites run from the reference to the crystal, and are measured from the mean of the O atoms.", "The reference is the top of the path. Another route could be easier.", "The ideal field comes from the path's steepest slope of the energy against the polarisation, with the whole crystal turning over at once. Real crystals switch at far lower fields, by moving the walls between domains, if they don't break down first.", "References were sought only in the crystal's primitive cell. An antipolar order that needs a larger cell wasn't tried, and could lie far lower, even below the crystal.", "The remaining notes are on the crystal's structure and ground state.", "The gap in r²SCAN is typically 20 to 30% too narrow, by our tests."], "caution": "Some of these results are doubtful; see the notes after them.", "values": {"spontaneous_polarisation_μC_per_cm2": null, "switching_barrier_upper_bound_meV_per_atom": 589, "polar_well_depth_upper_bound_meV_per_atom": null, "ideal_switching_field_upper_bound_MV_per_cm": 168, "polarisation_by_this_route_μC_per_cm2": 74.6, "its_components_along_the_axes_μC_per_cm2": {"b": -74.6}, "quanta_between_branches_μC_per_cm2": {"b": 19.5}, "shifts_along_the_polarisation_Å": {"K": 0.87, "Zn": 0.68, "Si1": 0.01, "Si2": 0.73, "Si3": -0.04, "Si4": 1.15, "O1": 0.22, "O2": 0.16, "O3": 0.14, "O4": 0.15, "O5": -0.22, "O6": -0.41, "O7": 0.04, "O8": -0.03, "O9": -0.43, "O10": 0.51}, "reference_band_gap_eV": 0.94, "reference_energy_above_the_crystal_meV_per_atom": 589, "reference_structure": {"space_group": "C2/m", "cell": {"a": 14.388, "b": 4.435, "c": 12.942, "beta": 105.04}, "sites": [["K", "4i", 0.3845, 0, 0.8531], ["Zn", "4i", 0.2951, 0, 0.0842], ["Si", "4i", 0.0244, 0, 0.6765], ["Si", "4i", 0.0687, 0, 0.9189], ["Si", "4i", 0.2937, 0, 0.3284], ["Si", "4i", 0.3824, 0, 0.5821], ["O", "2a", 0, 0, 0], ["O", "4i", 0.0042, 0, 0.7968], ["O", "4i", 0.1381, 0, 0.6872], ["O", "4i", 0.1847, 0, 0.9554], ["O", "4i", 0.24, 0, 0.2079], ["O", "4i", 0.3046, 0, 0.6482], ["O", "4i", 0.3278, 0, 0.4514], ["O", "4i", 0.4233, 0, 0.0787], ["O", "8j", 0.0367, 0.2511, 0.3956]]}}, "structure": {"cell": {"a": 13.776, "b": 5.075, "c": 12.457, "beta": 107.15}, "sites": [["K", "4c", 0.123, 0, 0.1475], ["Zn", "4c", 0.1997, 0.037, 0.9115], ["Si", "4c", 0.0029, 0.6689, 0.6667], ["Si", "4c", 0.073, 0.5286, 0.9246], ["Si", "4c", 0.1255, 0.18, 0.4263], ["Si", "4c", 0.2051, 0.9453, 0.6601], ["O", "2a", 0, 0.6294, 0], ["O", "4c", 0.0138, 0.6412, 0.7988], ["O", "4c", 0.0345, 0.3933, 0.3963], ["O", "4c", 0.0822, 0.8937, 0.3789], ["O", "4c", 0.0824, 0.2159, 0.9288], ["O", "4c", 0.1075, 0.7524, 0.6447], ["O", "4c", 0.1771, 0.1647, 0.5601], ["O", "4c", 0.1821, 0.6781, 0.9661], ["O", "4c", 0.2061, 0.2558, 0.3603], ["O", "4c", 0.244, 0.072, 0.7816]], "relaxed_in": "r²SCAN", "starting_structure": "a calculated one from the Materials Project"}, "ground_state": {"method": "r²SCAN", "program": "dft", "energy_above_hull_meV_per_atom": 0, "magnetic_order": "none"}, "notes_on_the_results": {"notes": ["The polarisation is given as this route's and not as the crystal's, since the route breaks covalent bonds of O and Si, and so doesn't show that a field could reverse the crystal.", "The path has a gap at every point that was calculated.", "The reference lies so high that it says little of how firmly the crystal is polar, and no depth is given for the polar well.", "The search went on to far references, which take a large shear, or a shift of over 1.2 Å for some atom or 0.56 Å as a root mean square, but any that DFT was given couldn't be relaxed, or changed too far as it relaxed."]}, "run_times": {"this_property": ["r²SCAN relaxation, 4 runs (31 atoms): from 18 s (30 k-points, 10 steps) to 27 s (24 k-points, 18 steps) on 16 vCPUs, summing to 91 s.", "r²SCAN single point, 2 runs (31 atoms): 19 s (120 k-points) and 41 s (105 k-points) on 16 vCPUs (Intel Xeon).", "r²SCAN single point with band energies, 2 runs (31 atoms, 80 k-points): 21 s (bands at 16 k-points) and 68 s (bands at 106 k-points) on 16 vCPUs (Intel Xeon).", "r²SCAN single point with Berry-phase polarisation, 14 runs (31 atoms, 72 k-points): 11 to 36 s each on 16 vCPUs, summing to 4.7 min.", "Together these used 2.3 vCPU-hours."]}}